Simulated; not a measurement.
{"formula": "La3Ag2Ga", "space_group": "P-3m1", "property": "plasma frequency and Fermi velocity", "method": {"name": "r²SCAN", "program": "The DFT code and BoltzTraP2 26.3.1", "known_error": "In our tests on 28 metals, its plasma frequencies missed the measured ones by 13% in the median and were mostly too high, most of all in the magnets Fe and FeSn, at 1.7 and 2.6 times the measured."}, "notes": ["BoltzTraP2 interpolated the bands from 3923 irreducible k-points. The sums over the Fermi surface are at 300 K, without spin–orbit coupling. The plasma frequency is Drude's, unscreened. All electrons are taken to have one mean free path λ, which isn't calculated. Correlations that make electrons heavier are left out.", "These are the figures of the magnetic order that is given, and can change much with that order."], "caution": "The crystal's structure or ground state is in some doubt; see the notes after the results.", "structure": {"cell": {"a": 5.38, "c": 13.201}, "sites": [["La", "2c", 0, 0, 0.2477], ["La", "2d", "1/3", "2/3", 0.0834], ["La", "2d", "1/3", "2/3", 0.5868], ["Ag", "1a", 0, 0, 0], ["Ag", "1b", 0, 0, 0.5], ["Ag", "2d", "1/3", "2/3", 0.3362], ["Ga", "2d", "1/3", "2/3", 0.8341]], "relaxed_in": "r²SCAN", "starting_structure": "a calculated one from the Alexandria database"}, "values": {"plasma_frequency_eV": 2.73, "rms_fermi_velocity_1e5_m_per_s": 3.07, "resistivity_times_mean_free_path_1e-16_ohm_m2": 23.2, "lowest_plasma_frequency_eV": 2.59, "highest_plasma_frequency_eV": 2.79, "resistivity_times_mean_free_path_along_best_axis_1e-16_ohm_m2": 22.5, "resistivity_times_mean_free_path_along_worst_axis_1e-16_ohm_m2": 25.0, "spin_polarisation_of_current_percent": -18}, "ground_state": {"method": "r²SCAN", "program": "dft", "energy_above_hull_meV_per_atom": 19, "magnetic_order": "ferromagnetic", "kind_of_order_is_decided_in_this_method": false}, "notes_on_the_results": {"notes": ["The plasma frequency is 2.79 eV in the ab plane and 2.59 along c, with a root mean square of 2.73.", "The resistivity times λ is 22.5 × 10⁻¹⁶ Ω m² in the ab plane and 25.0 along c, with a harmonic mean of 23.2.", "The mean plasma frequency is 1.75 eV for the majority spin and 2.09 eV for the minority spin, which add in squares. In these sums the two spins have 0.53 and 0.31 states per eV and atom, with root-mean-square velocities of 2.47 and 3.89 × 10⁵ m/s. With one relaxation time, the current's spin polarisation is 18%, in favour of the minority spin.", "The remaining notes are on the crystal's structure and ground state.", "The magnetic order is undecided, since the lowest states are too close to rank with confidence. DFT often gives a metal weak moments that the real one lacks, so this one's may not be real."]}, "run_times": {"this_property": ["r²SCAN single point with band energies, 19 runs (12 atoms, 243 k-points, spin-polarised): from 27 s (bands at 31 k-points) to 2.9 min (bands at 560 k-points) on 16 vCPUs, summing to 23 min.", "BoltzTraP2, band interpolation and Boltzmann transport, 5 runs (12 atoms): from 3 s (18 bands, 31 irreducible k-points) to 15 s (20 bands, 1,429 irreducible k-points) on 4 vCPUs (Intel Xeon), summing to 31 s.", "BoltzTraP2, band interpolation and Boltzmann transport (12 atoms, 20 bands, 3,923 irreducible k-points): 68 s on 32 vCPUs (Intel Xeon).", "Together these used 6.7 vCPU-hours."]}}